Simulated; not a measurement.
{"formula": "MnCo2Al3", "space_group": "P4/mmm", "property": "relaxed structure and formation energy", "method": {"name": "r²SCAN", "program": "dft", "known_error": "On magnetic metals in our tests, it missed measured formation enthalpies by 0.08 eV per atom and volumes by 2% on average. Its competing phases and elements may have used one too. Put on one zero, their energies agreed within 0.13 meV per atom in nine of ten, but about one magnetic run in fifty ended in another state."}, "notes": ["A learned potential took the relaxation's first steps, and DFT finished it. No distortion of lower symmetry was looked for, except any that an order of spins or orbitals brings, so the crystal may be unstable against one.", "The hull is built from a list of measured and predicted phases of these elements, in the same method. Most of those were relaxed by a learned potential and then loosely by DFT, which in a few left the potential's cell as it was.", "In our tests the cohesive energies of 22 transition metals missed by 0.4 eV per atom on average, and a compound carries its elements' errors in proportion.", "The states at the Fermi level are averaged over about 0.1 eV.", "A label such as Al1 counts that element's sites, in the structure's order.", "The formation energy is relative to antiferromagnetic δ-Mn (lower in r²SCAN than its usual form), ferromagnetic fcc Co (lower in r²SCAN than its usual form) and fcc Al.", "Our list of phases has no other structure of this formula, so none was compared.", "r²SCAN puts the magnetic metals Cr, Fe and Co too low in energy beside many of their compounds, so one that has been made can seem unstable, most of all where that element is among its competing phases. In our tests, the formation energies of CoSb, Co₂P, Zr₂Co, HfCo₂, FeGe, FeSi and Cr₃Si lay about 0.1 to 0.2 eV per atom above measured ones, but those of Pt's alloys with Cr or Fe (CrPt₃, FePt, FePt₃ and Fe₃Pt) lay about as far below.", "r²SCAN can give a metal moments that are too large, or that the real one lacks, and can choose the wrong order."], "values": {"formation_energy_eV_per_atom": -0.451, "energy_above_hull_meV_per_atom": 15, "cohesive_energy_eV_per_atom": 4.36, "band_gap_eV": 0.0, "states_at_fermi_level_per_eV_per_atom": 0.3, "unenhanced_sommerfeld_coefficient_mJ_per_K2_per_mol_of_atoms": 0.7, "density_g_per_cm3": 5.84, "volume_Å3_per_atom": 12.03, "magnetic_order": "antiferromagnetic", "kind_of_order_is_decided_in_this_method": true, "net_moment_μB_per_formula_unit": 0.0, "dimensions_of_bonding": 3, "is_polar": false, "nearest_neighbours_Å": {"Co–Al": 2.44, "Mn–Al": 2.6}, "neighbours": {"Mn": "8 Al at 2.60 Å and 4 Mn at 2.87 Å", "Co": "8 Al (4 at 2.44 and 4 at 2.47 Å) and 5 Co (1 at 2.82 and 4 at 2.87 Å)", "Al1": "8 Co at 2.47 Å and 6 Al (2 at 2.76 and 4 at 2.87 Å)", "Al2": "4 Co at 2.44 Å, 4 Mn at 2.60 Å and 5 Al (1 at 2.76 and 4 at 2.87 Å)"}, "shortest_distances_of_other_pairs_Å": {"Mn–Co": 2.99}, "lowest_mixture_of_other_formulas": [{"formula": "CoAl", "space_group": "Pm-3m", "share_of_atoms": 0.667, "formation_energy_eV_per_atom": -0.537, "structure_is_from": "the Materials Project"}, {"formula": "MnAl", "space_group": "P4/mmm", "share_of_atoms": 0.333, "formation_energy_eV_per_atom": -0.324, "structure_is_from": "the Materials Project"}], "energy_above_that_mixture_meV_per_atom": 15}, "structure": {"cell": {"a": 2.865, "c": 8.795}, "sites": [["Mn", "1a", 0, 0, 0], ["Co", "2g", 0, 0, 0.3399], ["Al", "1d", 0.5, 0.5, 0.5], ["Al", "2h", 0.5, 0.5, 0.1857]], "relaxed_in": "r²SCAN", "before_relaxation": {"source": "a calculated one from the Alexandria database", "space_group": "P4/mmm", "cell": {"a": 2.825, "c": 9.092}, "sites": [["Mn", "1a", 0, 0, 0], ["Co", "2g", 0, 0, 0.3404], ["Al", "1d", 0.5, 0.5, 0.5], ["Al", "2h", 0.5, 0.5, 0.1812]]}}, "notes_on_the_results": {"notes": ["The relaxed crystal is itself among the listed phases, one from Alexandria.", "Its electrons could fill whole bands, but these overlap the next by at least 1.57 eV."]}, "run_times": {"relaxation_and_ground_state": ["The learned potential PET-OMat, first guess at the structure, which DFT may not use (6 atoms): 9 s on 4 vCPUs (AMD EPYC).", "r²SCAN single point, 18 runs: from 6 s (6 atoms, 588 k-points, light settings) to 19 s (12 atoms, 300 k-points, spin-polarised, light settings) on 4 vCPUs (AMD EPYC), summing to 3.3 min.", "r²SCAN single point, 5 runs (spin-polarised): from 7 s (12 atoms, 648 k-points) to 27 s (24 atoms, 256 k-points, light settings) on 16 vCPUs (AMD EPYC), summing to 68 s.", "r²SCAN relaxation (6 atoms, 512 k-points, spin-polarised, 6 steps): 18 s on 4 vCPUs (AMD EPYC).", "r²SCAN relaxation, 2 runs (spin-polarised): 16 s (12 atoms, 256 k-points, 14 steps) and 18 s (24 atoms, 126 k-points, 5 steps) on 16 vCPUs (AMD EPYC).", "r²SCAN single point (12 atoms, 400 k-points, spin-polarised, light settings): 33 s on 4 vCPUs (AMD EPYC).", "r²SCAN single point with band energies (12 atoms, 648 k-points, bands at 175 k-points, spin-polarised): 13 s on 16 vCPUs (AMD EPYC).", "Together these used 48 vCPU-minutes."]}}